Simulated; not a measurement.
{"formula": "Ni3AuN", "space_group": "Pmmm", "property": "relaxed structure and formation energy", "method": {"name": "r²SCAN", "program": "dft", "known_error": "On compounds other than oxides and halides in our tests, it missed measured formation enthalpies by 0.06 eV per atom and volumes by 1.6% on average. Its competing phases and elements may have used any of our builds. Put on one zero, their energies agreed within 0.13 meV per atom in nine of ten, but about one magnetic run in fifty ended in another state."}, "notes": ["A learned potential took the relaxation's first steps, and DFT finished it. No distortion of lower symmetry was looked for, except any that an order of spins or orbitals brings, so the crystal may be unstable against one.", "The values with spin–orbit coupling rest on a further run, with no atom moved. All the others leave it out.", "The hull is built from a list of measured and predicted phases of these elements, in the same method. Most of those were relaxed by a learned potential and then loosely by DFT, which in a few left the potential's cell as it was.", "In our tests the cohesive energies of 22 transition metals missed by 0.4 eV per atom on average, and a compound carries its elements' errors in proportion.", "The states at the Fermi level are averaged over about 0.1 eV.", "A label such as Ni1 counts that element's sites, in the structure's order.", "The formation energy is relative to ferromagnetic fcc Ni, fcc Au and N₂ molecules."], "caution": "Some of these results are doubtful; see the notes after them.", "values": {"formation_energy_eV_per_atom": 0.05, "energy_above_hull_meV_per_atom": 94, "cohesive_energy_eV_per_atom": 4.38, "band_gap_eV": 0.0, "states_at_fermi_level_per_eV_per_atom": 0.58, "unenhanced_sommerfeld_coefficient_mJ_per_K2_per_mol_of_atoms": 1.37, "density_g_per_cm3": 11.49, "volume_Å3_per_atom": 11.18, "magnetic_order": "none", "formation_energy_with_spin_orbit_eV_per_atom": 0.043, "band_gap_with_spin_orbit_eV": 0.0, "states_at_fermi_level_with_spin_orbit_per_eV_per_atom": 0.59, "dimensions_of_bonding": 3, "is_polar": false, "nearest_neighbours_Å": {"Ni–N": 1.84, "Ni–Au": 2.7}, "neighbours": {"Ni1": "2 N at 1.84 Å (180° apart), 8 Ni at 2.65 Å and 2 Au at 2.70 Å", "Ni2": "2 N at 1.91 Å (95° apart), 5 Ni (1 at 2.59 and 4 at 2.65 Å) and 4 Au at 2.71 Å", "Au": "10 Ni (2 at 2.70 and 8 at 2.71 Å) and 2 Au at 2.82 Å [cuboctahedron]", "N": "6 Ni (2 at 1.84 and 4 at 1.91 Å) [NNi₆ octahedron, angles 85 to 95°]"}, "lowest_mixture_of_other_formulas": [{"formula": "Ni", "share_of_atoms": 0.6}, {"formula": "N2", "space_group": "Pa-3", "share_of_atoms": 0.2, "formation_energy_eV_per_atom": -0.016, "structure_is_from": "the Materials Project"}, {"formula": "Au", "share_of_atoms": 0.2}], "energy_above_that_mixture_meV_per_atom": 53}, "structure": {"cell": {"a": 2.819, "b": 3.674, "c": 5.401}, "sites": [["Ni", "1a", 0, 0, 0], ["Ni", "2t", 0.5, 0.5, 0.2393], ["Au", "1c", 0, 0, 0.5], ["N", "1e", 0, 0.5, 0]], "relaxed_in": "r²SCAN", "before_relaxation": {"source": "a calculated one from the Alexandria database", "space_group": "Pmmm", "cell": {"a": 2.853, "b": 3.702, "c": 5.456}, "sites": [["Ni", "1a", 0, 0, 0], ["Ni", "2t", 0.5, 0.5, 0.2378], ["Au", "1c", 0, 0, 0.5], ["N", "1e", 0, 0.5, 0]]}}, "notes_on_the_results": {"notes": ["The crystal lies 94 meV per atom above another structure of this formula, one built by analogy with a form of Ni₃CuN, in space group Pm-3m. That structure has a formation energy of −0.044 eV per atom and 11.0 Å³ per atom, and is listed with 5 atoms in its primitive cell. On its own mesh of k-points, that structure's gap is zero in r²SCAN (a full calculation may find another magnetic order, and a gap that differs by about 1 eV).", "No lower state came from starting with parallel or opposed spins."]}, "run_times": {"relaxation_and_ground_state": ["The learned potential PET-OMat, first guess at the structure, which DFT may not use (5 atoms): 5 s on 4 vCPUs (AMD EPYC).", "r²SCAN single point, 12 runs: from 10 s (5 atoms, 180 k-points, spin-polarised) to 29 s (5 atoms, 560 k-points, spin-polarised, light settings) on 4 vCPUs (Intel Xeon), summing to 3.3 min.", "r²SCAN single point (10 atoms, 320 k-points, spin-polarised, light settings): 12 s on 16 vCPUs (Intel Xeon).", "r²SCAN relaxation (5 atoms, 700 k-points, 6 steps): 18 s on 4 vCPUs (Intel Xeon).", "r²SCAN relaxation (5 atoms, 1,540 k-points, 5 steps): 12 s on 16 vCPUs (Intel Xeon).", "r²SCAN single point with band energies (5 atoms, 792 k-points, bands at 597 k-points): 23 s on 4 vCPUs (Intel Xeon).", "r²SCAN single point with density of states (5 atoms, 400 k-points, 3,200-point k-mesh for the density of states): 27 s on 4 vCPUs (Intel Xeon).", "r²SCAN+SOC single point with density of states (5 atoms, 400 k-points, 3,200-point k-mesh for the density of states): 24 s on 16 vCPUs (Intel Xeon).", "Together these used 31 vCPU-minutes."]}}